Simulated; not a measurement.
{"formula": "TiGa3", "space_group": "I4/mmm", "property": "surface energy and work function", "of": {"face": "(1 0 1)", "termination": "half a plane of Ga, with Ga at 0.86 Å and Ti at 1.73 Å beneath it as cut"}, "method": {"name": "r²SCAN on a slab", "program": "dft", "known_error": "In our r²SCAN tests, work functions were 0.2 eV too low on average and up to 0.7 (37 faces of 16 crystals), and five elements' mean surface energies within 21% of measurement; compounds' are untested."}, "notes": ["The surface stress is rough: in our test on one face of a metal, it went from 0.8 to 1.9 N/m with the mesh and the thickness.", "The cut leaves half of one plane on each side, and a face that ends in a whole plane can have very different values.", "The cut breaks 33.6 Ga–Ga (2.66 to 2.88 Å) and 22.4 Ti–Ga (2.66 to 2.88 Å) bonds per nm², for the two new faces together.", "The slab is bare and stoichiometric. A learned potential (PET-OMat) chose its cut and starting positions, from which r²SCAN relaxed it. A reconstruction may have been missed, and no other thickness was tried."], "values": {"surface_energy_J_per_m2": 1.39, "work_function_eV": 4.52, "tensile_surface_stress_averaged_over_directions_N_per_m": 1.9, "outer_atoms_move_out_from_slab_middle_A": {"Ga": -0.17}}, "structure": {"cell": {"a": 3.761, "c": 8.733}, "sites": [["Ti", "2a", 0, 0, 0], ["Ga", "2b", 0, 0, 0.5], ["Ga", "4d", 0, 0.5, 0.25]], "relaxed_in": "r²SCAN", "starting_structure": "a measured one from the Crystallography Open Database", "slab": {"atoms": 40, "thickness_A": 17.3, "surface_cell": {"a": 5.11, "b": 7.38, "gamma": 108.5}}}, "ground_state": {"method": "r²SCAN", "program": "dft", "energy_above_hull_meV_per_atom": 0, "magnetic_order": "none"}, "notes_on_the_results": {"notes": ["Another cut of this face gives 1.56 J/m², as the mean of its two sides."]}, "run_times": {"this_property": ["The learned potential PET-OMat, first guess at the structure, which DFT may not use (4 atoms): 8 s on 4 vCPUs (Intel Xeon).", "The learned potential PET-OMat, screening and relaxations of candidate slabs, 3 runs (at most 112 atoms): from 39 s (1 face) to 1.9 min (12 faces) on 16 vCPUs (AMD EPYC), summing to 3.3 min.", "r²SCAN relaxation in a fixed cell, 3 runs (cell with vacuum, 5 steps): from 21 s (28 atoms, 56 k-points) to 61 s (40 atoms, 40 k-points) on 16 vCPUs, summing to 2.2 min.", "r²SCAN relaxation in a fixed cell (16 atoms, 100 k-points, cell with vacuum, 4 steps): 59 s on 4 vCPUs (Intel Xeon Platinum 8488C).", "r²SCAN single point, 2 runs (cell with vacuum): 3 s (28 atoms, 121 k-points) and 5 s (40 atoms, 88 k-points) on one H100 GPU.", "r²SCAN single point, 5 runs: from 21 s (4 atoms, 15×15×15 k-mesh) to 85 s (4 atoms, 3,509 k-points) on 4 vCPUs, summing to 4.1 min.", "r²SCAN single point (20 atoms, 225 k-points, cell with vacuum): 52 s on 16 vCPUs (AMD EPYC).", "Together these used 2.1 vCPU-hours and 8 s of an H100.", "These runs were for 4 cuts of its faces together."]}}